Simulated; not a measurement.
{"formula": "K2NbF6", "space_group": "P4_2/mnm", "property": "effective masses", "method": {"name": "r²SCAN without spin–orbit coupling or phonons, as the bare bands' conductivity masses, averaged over each edge's carriers at 300 K", "program": "The DFT code and BoltzTraP2 26.3.1"}, "notes": ["A carrier's mass is the harmonic mean over directions.", "The distance to the next band is the least at one k-point, among the states within 0.1 eV of the edge.", "A density-of-states mass is that of one band with both spins which would hold as many carriers.", "The moments are held in their order, which a real crystal may have lost at 300 K. Another order, even of nearly the same energy, can halve or double a heavy mass.", "Values are capped at 50 mₑ. A heavier mass is only rough, and the interpolation's noise can make it far too light.", "Coordinates of k are in the reciprocal axes of the conventional cell.", "The remaining notes are on the crystal's structure and ground state.", "r²SCAN can choose the wrong magnetic order, or give one to a crystal that really has none."], "caution": "Some of these results are doubtful; see the notes after them.", "values": {"electron_mass_mₑ": "over 50", "electron_masses_by_direction_mₑ": {"in the ab plane": "over 50", "along c": "over 50"}, "electron_density_of_states_mass_mₑ": 27, "effective_density_of_conduction_states_at_300_K_per_cm3": 3.6e+21, "conduction_bottom_at": "Γ", "distance_to_the_next_conduction_band_of_its_spin_eV": 0.0, "distance_to_the_conduction_bottom_of_the_other_spin_eV": 0.51, "hole_mass_mₑ": "over 50", "hole_masses_by_direction_mₑ": {"in the ab plane": "over 50", "along c": "over 50"}, "hole_density_of_states_mass_mₑ": 31, "effective_density_of_valence_states_at_300_K_per_cm3": 4.3e+21, "valence_top_at": "R", "distance_to_the_next_valence_band_of_its_spin_eV": 0.0, "distance_to_the_valence_top_of_the_other_spin_eV": "over 3"}, "structure": {"cell": {"a": 5.491, "c": 11.387}, "sites": [["K", "4e", 0, 0, 0.334], ["Nb", "2a", 0, 0, 0], ["F", "4f", 0.2498, 0.2498, 0], ["F", "8j", 0.3275, 0.3275, 0.3679]], "relaxed_in": "r²SCAN", "starting_structure": "a calculated one from the Alexandria database"}, "ground_state": {"method": "r²SCAN", "program": "dft", "energy_above_hull_meV_per_atom": 36, "magnetic_order": "ferromagnetic", "kind_of_order_is_decided_in_this_method": false}, "notes_on_the_results": {"notes": ["The conduction band comes within 0.02 eV of its bottom at a point near k = (0.24, 0.24, 0) too.", "Electrons, whose edge lies at Γ: 210 mₑ in the ab plane and 140 along c, with a harmonic mean of 180. Their band comes within 0.02 eV of that edge at a point near k = (0.24, 0.24, 0), where the gap counts as direct. Their density-of-states mass, that of one band with both spins which would hold as many carriers as all their valleys do, is 27.4 mₑ. At the edge's own wavevector, the next band of its spin lies 0.05 eV higher. Among the states within 0.1 eV of the edge, that vertical distance falls to zero. The other spin's edge lies about 0.51 eV higher.", "The valence band comes within 0.02 eV of its top at a point near k = (0.24, 0.24, 0) too.", "Holes, whose edge lies at R: 220 mₑ in the ab plane and 4300 along c, with a harmonic mean of 320. Their band comes within 0.02 eV of that edge at a point near k = (0.24, 0.24, 0), where the gap counts as direct. Their density-of-states mass, that of one band with both spins which would hold as many carriers as all their valleys do, is 30.8 mₑ. Two bands of one spin meet at the edge, to within 5 meV. The other spin's edge lies about 5.31 eV lower.", "The gap of these bands, 0.86 eV, is well under HSE06's, 2.42, so their edges may be other states than the real ones, or have other shapes.", "The interpolation failed our checks on a uniform k-mesh of 144 points, so these masses are from one of 432, with any finer points near the band edges.", "The remaining notes are on the crystal's structure and ground state.", "Another structure of this formula, one built by analogy with a form of Rb₂NbF₆, in space group P-3m1, lies 22 meV per atom below the crystal.", "The magnetic order is undecided, since the lowest states are too close to rank with confidence.", "Without a U, the gap in r²SCAN of a compound with moments on an open d shell can be several times too narrow."], "on_the_method": {"known_error": "We have no test on magnets or on bands as narrow as its electrons' and holes', whose masses depend strongly on the functional, and whose real carriers often hop as small polarons."}}, "run_times": {"this_property": ["r²SCAN single point with band energies, 10 runs (18 atoms, 128 k-points, spin-polarised): from 12 s (bands at 2 k-points) to 65 s (bands at 320 k-points) on 16 vCPUs, summing to 5.5 min.", "BoltzTraP2, band interpolation and Boltzmann transport, 2 runs (18 atoms, 6 bands): 3 s (68 irreducible k-points) and 4 s (26 irreducible k-points) on 4 vCPUs (AMD EPYC).", "Together these used 88 vCPU-minutes."]}}